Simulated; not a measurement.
{"formula": "Ti2AlC", "space_group": "P6_3/mmc", "property": "dilute substitutional solute", "of": {"solute": "Cr"}, "method": {"name": "r²SCAN supercell, relaxed in a fixed cell and corrected for its strain", "program": "dft", "known_error": "In pure non-magnetic metals, plain r²SCAN missed 22 measured heats of solution by 0.13 eV on average and up to 0.5, 32 changes of volume by 0.6 Å³ and up to 3.8, with transition metals' the worst, and 18 bindings with a vacancy by 0.07 eV and up to 0.2, and all three heats at saturation were 0.3 to 0.7 eV too high; no compound was checked."}, "notes": ["Those differ slightly, which adds to the error of any difference between the runs, and can by itself fail a check.", "One atom of Cr took the place of one of Ti or Al or C in a supercell of 96 atoms that repeats every 10.6 Å, and the atoms were relaxed in the fixed cell. Each of three unlike sites was calculated.", "No site between the atoms was calculated. Each relaxation kept its starting symmetry, so a lower form with less would have been missed. Zero-point motion and the entropy of vibrations are left out."], "structure": {"cell": {"a": 3.055, "c": 13.717}, "sites": [["Ti", "4f", "1/3", "2/3", 0.5834], ["Al", "2c", "1/3", "2/3", 0.25], ["C", "2a", 0, 0, 0]], "relaxed_in": "r²SCAN", "starting_structure": "a calculated one from the Materials Project"}, "values": {"replaces": "Ti", "heat_of_solution_from_its_element_eV": 0.85, "chemical_potential_of_the_replaced_atom_for_that_heat_from_its_element_eV": -0.66, "heat_of_solution_at_saturation_eV": 0.94, "change_of_volume_Å3_per_solute_atom": -6.1, "solute_moment_μB": 1.6}, "ground_state": {"method": "r²SCAN", "program": "dft", "energy_above_hull_meV_per_atom": 0, "magnetic_order": "none"}, "notes_on_the_results": {"notes": ["Its heat of solution on Ti is 0.85 eV, counted from antiferromagnetic bcc Cr (space group Im-3m). That is for the growth of the host that favours the solute most, with a chemical potential, counted from the element at 0 K, of −0.66 eV for Ti, in equilibrium with solid TiAl₂ from the Materials Project and solid Ti₃AlC₂ from the Materials Project. It would be 1.07 eV on Al and 5.17 eV on C, in the growth that favours each. At saturation the heat on Ti is 0.94 eV, with chemical potentials, counted from the elements at 0 K, of 0.00 eV for Cr and −0.57 eV for Ti, in equilibrium with solid CrAl (structure by analogy) and solid Ti₃AlC₂ from the Materials Project. The higher that is, the less dissolves. r²SCAN puts the magnetic metal Cr too low in energy beside many of its compounds, so a heat that is counted from it may be some tenths of an eV too high, above all where the solute loses its moment.", "Relaxing moves the nearest atoms: 3 C by 0.03 Å inwards on average. By the cell's stress and the host's bulk modulus, each atom of Cr would shrink the crystal by 6.1 Å³, or 44% of a mean atom's volume. The Cr has a moment of 1.59 μB. A real solute's may fluctuate or be screened, which this calculation can't show, and its size and heat depend on it."]}, "run_times": {"this_property": ["Choice of a supercell: 2 s on 16 vCPUs (Intel Xeon).", "r²SCAN single point, 3 runs (8 atoms, 2,160 k-points): 13 to 14 s each on 4 vCPUs (AMD EPYC), summing to 41 s.", "r²SCAN single point, 5 runs (96 atoms): from 62 s (18 k-points, spin-polarised) to 5.3 min (180 k-points, spin-polarised) on 16 vCPUs (AMD EPYC), summing to 11 min.", "r²SCAN relaxation in a fixed cell, 8 runs (96 atoms, 18 k-points): from 36 s (4 steps) to 2.3 min (spin-polarised, 5 steps) on 16 vCPUs (AMD EPYC), summing to 11 min.", "r²SCAN single point (96 atoms, 180 k-points, spin-polarised): 57 min on 16 vCPUs (AMD EPYC).", "Together these used 21 vCPU-hours.", "Its runs, timed or not, include those on the perfect crystal, but not any shared ones behind its elements' energies and its competing phases."]}}